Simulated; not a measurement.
{"formula": "LiAcIrO5", "space_group": "C2/c", "property": "relaxed structure and formation energy", "method": {"name": "r²SCAN", "program": "dft", "known_error": "On oxides and halides in our tests, it missed measured formation enthalpies by 0.07 eV per atom and volumes by 1% on average."}, "notes": ["A learned potential took the relaxation's first steps, and DFT finished it. No distortion of lower symmetry was looked for, except any that an order of spins or orbitals brings, so the crystal may be unstable against one.", "The values with spin–orbit coupling rest on a further run, with no atom moved and the spins started along c. All the others leave it out.", "The hull is built from a list of measured and predicted phases of these elements, in the same method. Most of those were relaxed by a learned potential and then loosely by DFT, which in a few left the potential's cell as it was.", "In our tests the cohesive energies of 22 transition metals missed by 0.4 eV per atom on average, and a compound carries its elements' errors in proportion.", "A label such as O1 counts that element's sites, in the structure's order.", "The formation energy is relative to bcc Li, fcc Ac, fcc Ir and O₂ molecules.", "Our list of phases has no other structure of this formula, so none was compared.", "Actinium has no stable isotope, so this crystal is radioactive.", "Its gap is called direct or indirect in the zone of the magnetic cell, which is twice as large as the crystal's primitive cell and folds its bands.", "Its band edges weren't searched for again with spin–orbit coupling, so its gap with that may be too wide. Its two gaps alone don't show whether spin–orbit coupling has inverted the bands.", "With spin–orbit coupling a gap in r²SCAN is usually too narrow, unless the bands are inverted, so it needn't be nearer the real one than the gap without.", "The magnetic orders were compared without spin–orbit coupling, which is strong on Ir, and can change which is lowest.", "r²SCAN can choose the wrong magnetic order, or give one to a crystal that really has none."], "caution": "Some of these results are doubtful; see the notes after them.", "values": {"formation_energy_eV_per_atom": -2.009, "energy_above_hull_meV_per_atom": 10, "cohesive_energy_eV_per_atom": 5.31, "band_gap_eV": 0.42, "gap_is_direct": false, "least_direct_gap_eV": 0.58, "density_g_per_cm3": 8.2, "volume_Å3_per_atom": 12.81, "magnetic_order": "antiferromagnetic", "kind_of_order_is_decided_in_this_method": true, "net_moment_μB_per_formula_unit": 0.0, "formation_energy_with_spin_orbit_eV_per_atom": -2.018, "band_gap_with_spin_orbit_eV": 0.25, "dimensions_of_bonding": 3, "is_polar": false, "nearest_neighbours_Å": {"Li–O": 1.87, "Ir–O": 1.91, "Ac–O": 2.51}, "neighbours": {"Li": "4 O (2 at 1.87 and 2 at 2.02 Å) [LiO₄ tetrahedron, angles 99 to 125°]", "Ac": "9 O at 2.51 to 2.87 Å", "Ir": "6 O (4 at 1.91 and 2 at 1.94 Å) [IrO₆ octahedron, angles 84 to 96°]", "O1": "2 Ir at 1.91 Å (136° apart) and 1 Ac at 2.58 Å", "O2": "1 Li at 1.87 Å, 1 Ir at 1.91 Å and 2 Ac at 2.51 and 2.81 Å", "O3": "1 Ir at 1.94 Å, 1 Li at 2.02 Å and 2 Ac at 2.56 and 2.87 Å"}, "shortest_distances_of_other_pairs_Å": {"Li–Ac": 3.18, "Li–Ir": 3.45, "Ac–Ir": 3.49, "Ir–Ir": 3.55}, "lowest_mixture_of_other_formulas": [{"formula": "LiAc2IrO6", "space_group": "P2_1/c", "share_of_atoms": 0.625, "formation_energy_eV_per_atom": -2.586, "structure_is_by_analogy": true}, {"formula": "LiIr3O8", "space_group": "P2_1/c", "share_of_atoms": 0.204, "formation_energy_eV_per_atom": -1.024, "structure_is_by_analogy": true}, {"formula": "Li4IrO5", "space_group": "P-1", "share_of_atoms": 0.114, "formation_energy_eV_per_atom": -1.69, "structure_is_by_analogy": true}, {"formula": "O2", "space_group": "C2/m", "share_of_atoms": 0.057, "formation_energy_eV_per_atom": -0.028, "structure_is_from": "the Materials Project"}], "energy_above_that_mixture_meV_per_atom": 10}, "structure": {"cell": {"a": 6.364, "b": 9.437, "c": 7.105, "beta": 106.05}, "sites": [["Li", "4e", 0, 0.3135, 0.25], ["Ac", "4e", 0, 0.6508, 0.25], ["Ir", "4a", 0, 0, 0], ["O", "4e", 0, 0.9244, 0.25], ["O", "8f", 0.098, 0.185, 0.0929], ["O", "8f", 0.1971, 0.4411, 0.4523]], "relaxed_in": "r²SCAN", "before_relaxation": {"source": "a calculated one from the Alexandria database", "space_group": "C2/c", "cell": {"a": 6.415, "b": 9.501, "c": 7.179, "beta": 107.03}, "sites": [["Li", "4e", 0, 0.3137, 0.25], ["Ac", "4e", 0, 0.65, 0.25], ["Ir", "4a", 0, 0, 0], ["O", "4e", 0, 0.9247, 0.25], ["O", "8f", 0.102, 0.1873, 0.0925], ["O", "8f", 0.1946, 0.4412, 0.4511]]}}, "notes_on_the_results": {"notes": ["Through its 4 O, Li shares edges with 3 Ac, and corners with 2 Ac and 4 Ir. Through its 9 O, Ac shares edges with 3 Li, 4 Ac and 4 Ir, and corners with 2 Li and 2 Ir. Through its 6 O, Ir shares edges with 4 Ac, and corners with 4 Li, 2 Ac and 2 Ir (Ir–O–Ir 136°).", "Without a U, the gap in r²SCAN of a compound with moments on an open d shell can be several times too narrow."]}, "run_times": {"relaxation_and_ground_state": ["The learned potential PET-MAD, first guess at the structure, which DFT may not use (16 atoms): 12 s on 4 vCPUs (AMD EPYC).", "r²SCAN single point, 2 runs (16 atoms): 45 s (144 k-points, light settings) and 85 s (48 k-points, spin-polarised) on 4 vCPUs (Intel Xeon).", "r²SCAN single point, 16 runs (spin-polarised): from 16 s (16 atoms, 144 k-points, light settings) to 2.0 min (64 atoms, 36 k-points, light settings) on 16 vCPUs, summing to 14 min.", "r²SCAN relaxation, 3 runs (spin-polarised): from 2.0 min (16 atoms, 192 k-points, 8 steps) to 4.5 min (32 atoms, 50 k-points, 7 steps) on 16 vCPUs, summing to 8.9 min.", "r²SCAN single point with band energies, 3 runs (32 atoms, spin-polarised): from 39 s (36 k-points, bands at 14 k-points) to 2.0 min (96 k-points, bands at 116 k-points) on 16 vCPUs (Intel Xeon), summing to 3.9 min.", "r²SCAN+SOC single point with band energies (32 atoms, 36 k-points, bands at 14 k-points): 6.4 min on 16 vCPUs (Intel Xeon).", "Together these used 9.1 vCPU-hours."]}}